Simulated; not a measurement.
{"formula": "TiNbVW", "space_group": "F-43m", "property": "Bader charges", "method": {"name": "r²SCAN, with Bader's analysis of the density", "program": "our DFT code", "known_error": "In our tests on over 100 crystals, our DFT code's and VASP's mean charges of an element differed by 0.01 e in the median, and by about 0.3 e at most, in perchlorates, where our DFT code's match a calculation with all the electrons."}, "notes": ["A Bader charge is not an oxidation state: in a salt it's usually smaller, and in an alloy it also counts how the atoms share the space.", "Our own script averages the atoms' charges, and gives any maximum of the density on a bond between two like atoms of a non-metal or metalloid to those atoms.", "Electrons between the atoms, as in an electride, count as an atom's unless the density has a maximum there.", "The values leave out spin–orbit coupling.", "The remaining notes are on the crystal's structure and ground state.", "r²SCAN can give a metal moments that are too large, or that the real one lacks, and can choose the wrong order."], "values": {"mean_charges_e": {"Ti": 1.04, "Nb": 0.1, "V": 0.47, "W": -1.61}, "mean_basin_volumes_Å3": {"Ti": 11.1, "Nb": 17.1, "V": 12.8, "W": 23.9}}, "structure": {"cell": {"a": 6.381}, "sites": [["Ti", "4a", 0, 0, 0], ["Nb", "4c", 0.25, 0.25, 0.25], ["V", "4d", 0.75, 0.75, 0.75], ["W", "4b", 0.5, 0.5, 0.5]], "relaxed_in": "r²SCAN", "starting_structure": "a calculated one from the Alexandria database"}, "ground_state": {"method": "r²SCAN", "program": "our DFT code", "energy_above_hull_meV_per_atom": 73, "magnetic_order": "ferromagnetic"}, "run_times": {"this_property": ["Our DFT code, r²SCAN single point with Bader charges (4 atoms, 3,456 k-points, spin-polarised): 46 s on 4 vCPUs (AMD EPYC)."]}}